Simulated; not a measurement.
{"material": "AlN with Be on 12.5% of the cation sites and Sn on 12.5% of the cation sites, stress-free", "series": ["AlN with 6 Be on cation sites and 6 X on cation sites, in a cell of 48 formula units, stress-free: the element X changes", "AlN with n Be on cation sites and n Sn on cation sites, in a cell of 48 formula units, stress-free: the number n changes", "AlN with 6 X on cation sites and 6 Sn on cation sites, in a cell of 48 formula units, stress-free: the element X changes"], "method": "Plane-wave PAW DFT in our DFT code, with static nuclei, in a neutral periodic cell of 48 formula units, Al36Be6Sn6N48. Structures were searched with the learned potential PET-MAD, which also proposed the steps, and relaxed on r²SCAN+rVV10's forces at the k-point (¼, ¼, ¼). Values in r²SCAN, PBEsol and LDA are each relaxed again in that functional, on its own lattice, and HSE06's are single points on the r²SCAN+rVV10 structures. Energies, gaps and charges are taken on four k-points that include Γ, after a search for lower electronic states, which also tries spin in the main method, and in the others if the gap is narrow. A gap is between the last filled and the first empty level there, a defect's included. The smooth cutoff is centred at 570 eV, or 510 eV in HSE06. The cell's size and c/a are free, and it keeps its hexagonal or cubic shape. The cations are in one fixed quasi-random arrangement. Coordinations are Hoppe's effective ones, with their weighted bond lengths. The layered structure is the wurtzite's own cell, relaxed with each column's mean buckling held at zero, so it needn't be a minimum. Rock salt and zinc blende have a quasi-random arrangement of their own. Two cells' levels are lined up by the mean electrostatic potential at their N atoms. There is no vibrational, surface or interface energy.", "known_errors": ["The checks against measurements give mean differences, for r²SCAN+rVV10 unless another method is named. Our marks were set beforehand. A value's is in brackets, and changes between compositions or stresses have to be within 50% of their size, with 80% going the right way.", "The lattice constant a, against AlScN and GaScN films: 0.8% off on 13 values (mark 1%); the changes are 31% off; 9 of 9 go the right way. This met our marks.", "The ratio c/a, against AlScN, AlBN, GaScN and ZnMgO films: 0.9% off on 20 values (mark 1.5%); the changes are 33% off; 12 of 12 go the right way. This met our marks.", "The HSE06 gap, against AlScN, AlBN, AlYN and ZnMgO films: 12% off on 13 values (mark 10%); the changes are 39% off; 7 of 8 go the right way. This missed our marks.", "The dopant's share past which rock salt is lower than wurtzite, against where it first appears in films: 33% off on 4 values (mark 25%). This missed our marks. It's 49% against 35 to 40% in AlScN, 37% against 58% in ZnMgO, and 19% against 30% in AlCrN.", "Other dopants weren't checked, nor the effects of vacancies or strain.", "VASP's r²SCAN+rVV10 differs by 1% on 7 energies (of 339 meV per formula unit on average).", "In undoped crystals, on 33 energies (of 350 meV per formula unit on average), the differences from the RPA are 3% for r²SCAN+rVV10, 5% for r²SCAN, 9% for PBEsol, 6% for LDA and 4% for HSE06.", "A doped cell's stress-free phases are searched twice, the second time harder. So a lower form may remain.", "Another quasi-random arrangement of the dopants changed 36 energies between phases by 5% on average, and 27 meV per formula unit at most."], "energy_over_the_wurtzite_phase_meV_per_formula_unit": {"layered hexagonal (held flat)": {"r²SCAN+rVV10": 275.2, "r²SCAN": 282.3, "PBEsol": 247.1, "LDA": 250.4, "HSE06": 273.8, "methods_agree_on_the_sign": "yes"}, "rock salt": {"r²SCAN+rVV10": 384.2, "r²SCAN": 421.5, "PBEsol": 310.4, "LDA": 302.7, "HSE06": 385.5, "methods_agree_on_the_sign": "yes"}, "zinc blende": {"r²SCAN+rVV10": 4.4, "r²SCAN": 4.8, "PBEsol": 3.3, "LDA": 2.6, "HSE06": 8.8, "methods_agree_on_the_sign": "yes"}}, "lowest_of_these": {"r²SCAN+rVV10": "wurtzite", "r²SCAN": "wurtzite", "PBEsol": "wurtzite", "LDA": "wurtzite", "HSE06": "wurtzite"}, "changes": {"from": "AlN, stress-free", "the layered hexagonal (held flat) phase's energy over the wurtzite phase's, in meV per formula unit": {"r²SCAN+rVV10": 57.8, "r²SCAN": 54.9, "PBEsol": 62.4, "LDA": 69.2, "HSE06": 57.9, "methods_agree_on_the_sign": "yes"}, "the rock salt phase's energy over the wurtzite phase's, in meV per formula unit": {"r²SCAN+rVV10": 83.3, "r²SCAN": 79.3, "PBEsol": 101.7, "LDA": 108.7, "HSE06": 95.1, "methods_agree_on_the_sign": "yes"}, "the zinc blende phase's energy over the wurtzite phase's, in meV per formula unit": {"r²SCAN+rVV10": -43.5, "r²SCAN": -43.5, "PBEsol": -41.2, "LDA": -42.5, "HSE06": -43.5, "methods_agree_on_the_sign": "yes"}, "the wurtzite phase's gap, in eV": {"r²SCAN+rVV10": -2.34, "r²SCAN": -2.34, "PBEsol": -2.08, "LDA": -2.27, "HSE06": -2.24, "methods_agree_on_the_sign": "yes"}, "the wurtzite phase's last filled and first empty levels, in eV": {"HSE06": [0.86, -1.38]}}, "phases": {"wurtzite": {"search": "PET-MAD relaxed 51 starts, of which 51 kept this phase, and r²SCAN+rVV10 refined 2.", "r²SCAN+rVV10": {"a_A": 3.125, "c_A": 5.004, "c_over_a": 1.601, "mean_u": 0.3814, "least_and_most_buckling_of_a_column_A": [0.5, 0.7], "volume_per_cation_site_A3": 21.16, "by_element": {"Al": {"coordination": 4.0, "bond_A": 1.891, "bader_charge_e": 2.5}, "Sn": {"coordination": 4.0, "bond_A": 2.034, "bader_charge_e": 2.04}, "Be": {"coordination": 3.9, "bond_A": 1.829, "bader_charge_e": 1.73}, "N": {"coordination": 3.9, "bond_A": 1.897, "bader_charge_e": -2.34}}}, "r²SCAN": {"a_A": 3.13, "c_A": 5.011}, "PBEsol": {"a_A": 3.132, "c_A": 5.013}, "LDA": {"a_A": 3.107, "c_A": 4.973}, "gap_eV": {"r²SCAN+rVV10": 2.55, "r²SCAN": 2.56, "PBEsol": 2.03, "LDA": 2.15, "HSE06": 3.39}}, "layered hexagonal (held flat)": {"r²SCAN+rVV10": {"a_A": 3.282, "c_A": 4.346, "c_over_a": 1.324, "mean_u": 0.5, "least_and_most_buckling_of_a_column_A": [0.0, 0.0], "volume_per_cation_site_A3": 20.27, "by_element": {"Al": {"coordination": 4.2, "bond_A": 1.926, "bader_charge_e": 2.52}, "Sn": {"coordination": 4.5, "bond_A": 2.058, "bader_charge_e": 2.17}, "Be": {"coordination": 3.3, "bond_A": 1.822, "bader_charge_e": 1.74}, "N": {"coordination": 4.1, "bond_A": 1.929, "bader_charge_e": -2.38}}}, "r²SCAN": {"a_A": 3.284, "c_A": 4.36}, "PBEsol": {"a_A": 3.294, "c_A": 4.345}, "LDA": {"a_A": 3.27, "c_A": 4.302}, "gap_eV": {"r²SCAN+rVV10": 1.81, "r²SCAN": 1.84, "PBEsol": 1.33, "LDA": 1.46, "HSE06": 2.62}, "last_filled_and_first_empty_levels'_shifts_from_the_wurtzite_phase_eV": {"HSE06": [1.32, 0.55]}}, "rock salt": {"search": "PET-MAD relaxed 67 starts, of which 67 kept this phase, and r²SCAN+rVV10 refined 8.", "r²SCAN+rVV10": {"a_A": 4.115, "volume_per_cation_site_A3": 17.42, "by_element": {"Al": {"coordination": 5.8, "bond_A": 2.03, "bader_charge_e": 2.54}, "Sn": {"coordination": 5.9, "bond_A": 2.125, "bader_charge_e": 2.29}, "Be": {"coordination": 3.0, "bond_A": 1.738, "bader_charge_e": 1.74}, "N": {"coordination": 5.2, "bond_A": 2.005, "bader_charge_e": -2.41}}}, "r²SCAN": {"a_A": 4.122}, "PBEsol": {"a_A": 4.123}, "LDA": {"a_A": 4.089}, "gap_eV": {"r²SCAN+rVV10": 3.83, "r²SCAN": 3.81, "PBEsol": 3.04, "LDA": 3.14, "HSE06": 4.53}, "last_filled_and_first_empty_levels'_shifts_from_the_wurtzite_phase_eV": {"HSE06": [0.1, 1.24]}}, "zinc blende": {"search": "PET-MAD relaxed 51 starts, of which 51 kept this phase, and r²SCAN+rVV10 refined 2.", "r²SCAN+rVV10": {"a_A": 4.392, "volume_per_cation_site_A3": 21.17, "by_element": {"Al": {"coordination": 4.0, "bond_A": 1.891, "bader_charge_e": 2.49}, "Sn": {"coordination": 4.0, "bond_A": 2.042, "bader_charge_e": 1.99}, "Be": {"coordination": 3.9, "bond_A": 1.825, "bader_charge_e": 1.73}, "N": {"coordination": 3.9, "bond_A": 1.897, "bader_charge_e": -2.33}}}, "r²SCAN": {"a_A": 4.398}, "PBEsol": {"a_A": 4.4}, "LDA": {"a_A": 4.365}, "gap_eV": {"r²SCAN+rVV10": 2.96, "r²SCAN": 2.97, "PBEsol": 2.4, "LDA": 2.53, "HSE06": 3.75}, "last_filled_and_first_empty_levels'_shifts_from_the_wurtzite_phase_eV": {"HSE06": [-0.3, 0.06]}}}, "r²SCAN+rVV10_structure_of_the_wurtzite_phase": {"cell_A": [[9.376, 0.0, 0.0], [0.0, 10.826, 0.0], [0.0, 0.0, 10.007]], "fractional_positions": {"Al": "0.9972 0.0036 0.9966; 0.1665 0.2427 0.9957; 0.0039 0.1614 0.2501; 0.1684 0.4091 0.2463; 0.0010 0.9990 0.4998; 0.1695 0.2396 0.5050; 0.0048 0.1662 0.7480; 0.1705 0.4104 0.7557; 0.0009 0.4967 0.9939; 0.0010 0.6713 0.2572; 0.1699 0.9278 0.2553; 0.0010 0.4997 0.5084; 0.1657 0.7609 0.5133; 0.0003 0.6663 0.7449; 0.1754 0.9285 0.7416; 0.3309 0.1607 0.2537; 0.4977 0.4061 0.2500; 0.4973 0.2395 0.5121; 0.3364 0.4967 0.9849; 0.5036 0.7644 0.9821; 0.4960 0.9303 0.2469; 0.4966 0.7649 0.5165; 0.4928 0.9277 0.7532; 0.8339 0.2421 0.9922; 0.6651 0.1570 0.2516; 0.6629 0.9976 0.4982; 0.8334 0.2433 0.5065; 0.6639 0.1637 0.7454; 0.8312 0.4138 0.7517; 0.6646 0.5011 0.9844; 0.8305 0.7558 0.9918; 0.8337 0.9236 0.2461; 0.6657 0.4967 0.5171; 0.8352 0.7545 0.5078; 0.6607 0.6672 0.7506; 0.8307 0.9204 0.7526", "Sn": "0.1675 0.7591 0.9805; 0.4966 0.2367 0.9843; 0.3312 0.6677 0.2473; 0.3360 0.4954 0.5188; 0.8358 0.4110 0.2495; 0.6670 0.6736 0.2530", "Be": "0.3357 0.0042 0.9958; 0.3348 0.0056 0.5075; 0.3311 0.1615 0.7455; 0.5008 0.4111 0.7565; 0.3407 0.6677 0.7559; 0.6637 0.9960 0.9982", "N": "0.0015 0.0002 0.1883; 0.1655 0.2474 0.1883; 0.9985 0.1662 0.4389; 0.1579 0.4112 0.4362; 0.9980 0.0007 0.6882; 0.1696 0.2492 0.6908; 0.9995 0.1675 0.9376; 0.1664 0.4136 0.9445; 0.0115 0.5077 0.1870; 0.1551 0.7598 0.1923; 0.0010 0.6663 0.4459; 0.1686 0.9198 0.4431; 0.0019 0.4974 0.6949; 0.1707 0.7508 0.7014; 0.9883 0.6602 0.9348; 0.1701 0.9367 0.9330; 0.3302 0.0022 0.1826; 0.5008 0.2440 0.1960; 0.3339 0.1643 0.4403; 0.5117 0.4106 0.4379; 0.3355 0.0094 0.6799; 0.4978 0.2537 0.6993; 0.3178 0.1536 0.9288; 0.5021 0.4198 0.9331; 0.3351 0.4883 0.1849; 0.4985 0.7649 0.1771; 0.3336 0.6763 0.4512; 0.4967 0.9190 0.4368; 0.3382 0.5028 0.7175; 0.4938 0.7519 0.7011; 0.3458 0.6633 0.9392; 0.4990 0.9290 0.9417; 0.6673 0.9980 0.1854; 0.8334 0.2356 0.1848; 0.6680 0.1658 0.4411; 0.8329 0.4162 0.4540; 0.6665 0.9986 0.6855; 0.8346 0.2488 0.6928; 0.6797 0.1514 0.9346; 0.8331 0.4132 0.9451; 0.6549 0.4957 0.1801; 0.8455 0.7551 0.1850; 0.6635 0.6662 0.4576; 0.8331 0.9150 0.4371; 0.6638 0.4982 0.7010; 0.8319 0.7504 0.6937; 0.6671 0.6691 0.9424; 0.8321 0.9188 0.9414"}}, "run_times": ["one phase's search with PET-MAD, and its r²SCAN+rVV10 relaxations in our DFT code, 6 runs (96 atoms): 97 to 284 s each on 8 vCPUs (AMD EPYC 9755, Intel Xeon).", "one route's r²SCAN+rVV10 relaxations and elastic bands in our DFT code, with starts and steps from PET-MAD (96 atoms): 588 s on 8 vCPUs (AMD EPYC 9755).", "r²SCAN+rVV10 single points in our DFT code, with a search for lower electronic states and Bader charges (96 atoms): 385 s on 8 vCPUs (AMD EPYC 9755).", "the phases, bands and saddle relaxed again in r²SCAN, in our DFT code, with steps from PET-MAD (96 atoms): 430 s on 8 vCPUs (AMD EPYC 9755).", "r²SCAN single points in our DFT code, with a search for lower electronic states (96 atoms): 86 s on 8 vCPUs (AMD EPYC 9755).", "the phases, bands and saddle relaxed again in PBEsol, in our DFT code, with steps from PET-MAD (96 atoms): 450 s on 8 vCPUs (AMD EPYC 9755).", "PBEsol single points in our DFT code, with a search for lower electronic states (96 atoms): 60 s on 8 vCPUs (AMD EPYC 9755).", "the phases, bands and saddle relaxed again in LDA, in our DFT code, with steps from PET-MAD (96 atoms): 300 s on 8 vCPUs (AMD EPYC 9755).", "LDA single points in our DFT code, with a search for lower electronic states (96 atoms): 59 s on 8 vCPUs (AMD EPYC 9755).", "HSE06 single points in our DFT code, with a search for lower electronic states (96 atoms): 31 s on one H100."]}